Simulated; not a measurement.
{"formula": "CsNa2Be6(BO3)5", "space_group": "C2", "property": "refractive index and optical absorption", "method": {"name": "r²SCAN by independent particles, moved to HSE06's gap, without excitons, local fields, phonons or spin–orbit coupling", "program": "dft", "known_error": "In our tests on 54 crystals with direct gaps over 1.2 eV, it missed the refractive index measured below the gap by 3% on average, while Abbe numbers were about a quarter too high, and absorption near the edge was often only half the measured."}, "notes": ["The onsets share the error of HSE06's gap. In our tests on 19 crystals other than halides to which it gave over 6 eV, HSE06 missed the measured gap, mostly an edge of absorption, by 0.65 eV on average, and was usually too narrow.", "The remaining notes are on the crystal's structure and ground state.", "The gap in r²SCAN is typically 20 to 30% too narrow, by our tests."], "structure": {"cell": {"a": 13.872, "b": 4.418, "c": 10.848, "beta": 103.19}, "sites": [["Cs", "2a", 0, 0.0036, 0], ["Na", "4c", 0.1859, 0.4817, 0.5412], ["Be", "4c", 0.0125, 0.4754, 0.6346], ["Be", "4c", 0.1423, 0.975, 0.7017], ["Be", "4c", 0.2426, 0.4783, 0.0777], ["B", "2b", 0, 0.9692, 0.5], ["B", "4c", 0.1619, 0.4763, 0.8357], ["B", "4c", 0.1661, 0.4908, 0.2758], ["O", "2b", 0, 0.2784, 0.5], ["O", "4c", 0.0538, 0.8116, 0.6011], ["O", "4c", 0.0886, 0.4959, 0.3325], ["O", "4c", 0.1096, 0.3217, 0.7313], ["O", "4c", 0.1553, 0.4941, 0.1478], ["O", "4c", 0.1636, 0.7857, 0.8346], ["O", "4c", 0.2116, 0.3196, 0.9394], ["O", "4c", 0.2386, 0.9826, 0.6422]], "relaxed_in": "r²SCAN", "starting_structure": "a measured one from the Crystallography Open Database"}, "values": {"refractive_index_at_long_wavelengths": 1.54, "electronic_permittivity": 2.38, "refractive_index_at_589_nm": 1.55, "refractive_index_at_589_nm_by_polarisation": {"at 25° from a": 1.54, "along b": 1.55, "at 38° from c": 1.58}, "birefringence_at_long_wavelengths": 0.038, "birefringence_at_589_nm": 0.04, "abbe_number": 78, "onset_of_direct_absorption_at_1_per_μm_eV": 6.91, "onset_above_band_gap_eV": 0.72, "onset_of_direct_absorption_at_10_per_μm_eV": 8.2, "direct_absorption_at_589_nm_per_μm": 0, "efficiency_of_an_ideal_solar_cell_0.5_μm_thick_by_direct_absorption_percent": 0.0}, "ground_state": {"method": "r²SCAN", "program": "dft", "energy_above_hull_meV_per_atom": 7, "magnetic_order": "none"}, "notes_on_the_results": {"notes": ["Every transition is moved up by 1.18 eV, which makes the least direct gap 6.19 eV, as in HSE06. That is also its band gap.", "The transition across r²SCAN's least direct gap, at Γ, is forbidden or nearly so: its Kane energy 2|p|²/m is under 0.01 eV. No transition at that point up to 3.0 eV higher has a mean Kane energy of 1 eV.", "Direct absorption that is under 1 per μm, but can still matter in a thick piece, begins at the least direct gap of 6.19 eV.", "Some polarisation reaches 1 per μm at 6.85 eV, and at 7.51 eV all of them do, a spread of 0.65 eV. The first polarisation lies at 40° from c and the last at 30° from a, 87° apart.", "Up to 13 eV, the mean ε₂, smoothed, has a peak of 2.6 at 10.5 eV."]}, "run_times": {"this_property": ["HSE06 single point with band energies (29 atoms, 25 k-points, bands at 6 k-points): 47 s on 16 vCPUs (AMD EPYC).", "r²SCAN single point with independent-particle optics, 2 runs (29 atoms, 60 k-points): 15 s (1 k-point for the optics, 50 empty bands) and 2.2 min (76 empty bands) on 16 vCPUs (AMD EPYC).", "Together these used 52 vCPU-minutes."]}}